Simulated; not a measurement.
{"formula": "AgGaTe2", "space_group": "I-42d", "property": "sound speeds, the Debye temperature, and rough estimates of the thermal conductivity", "method": {"name": "Christoffel's equation for sound, starting from the crystal as relaxed in vdW-DF3-opt2", "program": "VASP 6.6.1", "run_in": "vdW-DF3-opt2", "by_quantity": ["Debye temperature, longitudinal speed of sound, transverse speed of sound: vdW-DF3-opt2, from the elastic constants"], "in_general": "The elastic constants, from strained cells in the ground state's own method, give the speeds and the Debye temperature. Cahill's model gives the conductivity of a glass, and Slack's formula a rough one for the crystal, with no scattering calculated and the anharmonicity guessed from Poisson's ratio. In our test on 51 measured crystals, with r²SCAN's elastic constants, Slack's was typically off by a factor of 2.6, either way. The ground state's own program gives the stresses. Our own scripts fit the elastic constants to them, and apply the published formulas."}, "values": {"longitudinal_sound_speed_of_a_polycrystal_in_km/s": 3.37, "shear_sound_speed_of_a_polycrystal_in_km/s": 1.65, "Debye_mean_of_the_sound_speeds_in_km/s": 1.84, "highest_sound_speed_in_any_direction_in_km/s": 3.57, "lowest_sound_speed_in_any_direction_in_km/s": 1.28, "acoustic_impedance_of_a_polycrystal_in_MRayl": 19.7, "Debye_temperature_from_the_elastic_constants_in_K": 175, "least_lattice_thermal_conductivity_at_300_K_by_Cahill's_model_in_W/(m_K)": 0.37, "lattice_thermal_conductivity_at_300_K_by_Slack's_formula_in_W/(m_K)": 1.1}, "structure": {"cell": {"a": 6.355, "c": 12.176}, "sites": [["Ag", "4a", 0, 0, 0], ["Ga", "4b", 0, 0, 0.5], ["Te", "8d", 0.2645, 0.25, 0.125]], "relaxed_in": "vdW-DF3-opt2", "starting_structure": "a measured one from the Crystallography Open Database"}, "notes_on_the_results": {"notes": ["Sound, from the elastic constants by VASP's vdW-DF3-opt2: in a polycrystal 3.37 km/s lengthwise and 1.65 in shear, from a bulk modulus of 44.9 GPa, a shear modulus of 16.0 GPa and a density of 5.85 g/cm³. Its acoustic impedance is 19.7 MRayl.", "The three waves' speeds in km/s are 3.21, 1.97 and 1.92 along a; 3.06, 1.92 and 1.92 along c. Over all directions they range from 1.28 to 3.57.", "Debye temperature: 175 K, from a mean speed of 1.84 km/s, which is over the single crystal's directions and weights the slowest waves most.", "Cahill's model gives 0.37 W/(m K) at 300 K for the conductivity that its lattice would have as a glass, which is roughly the least that it could have.", "Slack's formula gives 1.1 W/(m K) at 300 K, for 8 atoms in the primitive cell and a Grüneisen parameter of 2.06, which is only guessed from Poisson's ratio, 0.34. No scattering of phonons was calculated."]}, "run_times": {"this_calculation": ["The learned potential PET-OMat, finite-difference Hessian to precondition DFT's relaxation, 4 runs (8 atoms): 9 to 10 s each on 4 vCPUs (Intel Xeon), summing to 37 s.", "VASP, vdW-DF3-opt2 relaxation in a fixed cell for the elastic constants, 4 runs (8 atoms, 11×11×11 k-mesh): from 16 min to 52 min (both of those: 3 steps) on 16 vCPUs, summing to 2.1 h.", "Together these used 34 vCPU-hours."]}}